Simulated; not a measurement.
{"formula": "MgCdSe2", "space_group": "P3m1", "property": "point defect", "of": {"defect": "Se vacancy", "site": ["Se", "1a", 0, 0, 0.6285]}, "method": {"name": "DD-RSH-CAM supercell at one k-point, with the atoms held where r²SCAN+rVV10 left them after a search in PBEsol, and corrected for its size", "program": "VASP 6.6.1, with our DFT code for the band gap and the permittivities, and pydefect 0.10.1 for the correction", "known_error": "Seven anion vacancies' levels were 0.2 eV from measured ones on average."}, "notes": ["Charges from +2 to −2 were calculated, in a supercell of 48 atoms whose images lie 11.0 Å apart. There, at one mean-value k-point, away from Γ, VASP relaxed 14 defect structures with PBEsol, and then, with r²SCAN+rVV10, the best at each charge that the defect held. A relaxation stops, often at its first step in the second functional, once it is predicted to gain under 4 meV more in the first or 8 meV in the second, and that gain is counted. One that runs out of steps may have up to 50 meV left. The size correction (after Kumagai and Oba) uses a static permittivity of 7.8 to 8.2 by axis. Of two sites it is on the one that is lowest at a charge of +2, by 0.66 eV in PBEsol. Its other charges were started only there, and on another site its levels may differ.", "Only the nearest neighbours are listed, so longer bonds may be left out.", "The remaining notes are on the crystal's structure and ground state.", "The gap in r²SCAN+rVV10 is typically 20 to 30% too narrow, by our tests."], "structure": {"cell": {"a": 4.262, "c": 6.922}, "sites": [["Mg", "1a", 0, 0, 0], ["Cd", "1b", "1/3", "2/3", 0.4932], ["Se", "1a", 0, 0, 0.6285], ["Se", "1b", "1/3", "2/3", 0.1111]], "relaxed_in": "r²SCAN+rVV10", "starting_structure": "a calculated one from the Open Quantum Materials Database"}, "values": {"host_band_gap_eV": 3.09, "stable_charges": [2, 0], "transition_levels": [{"charges": "+2/0", "above_valence_band_eV": 1.72, "below_conduction_band_eV": 1.37}]}, "ground_state": {"method": "r²SCAN+rVV10", "program": "our DFT code", "energy_above_hull_meV_per_atom": 13, "magnetic_order": "none"}, "notes_on_the_results": {"notes": ["VASP then ran DD-RSH-CAM on five of the defect's structures and on the perfect cell, with the atoms held. Those are the states that were stable in r²SCAN or might become so, and the hybrid hasn't tested any other charge. The valence-band top is the perfect cell's highest level, moved by r²SCAN's step from its k-point to the true top, and the gap of 3.1 eV is DD-RSH-CAM's by our DFT code. DD-RSH-CAM's share of exact exchange falls from 100% at short range to 19% at long range, which is the inverse of the crystal's electronic permittivity, and is half way between at 0.4 Å.", "As the Fermi level rises through the gap, the defect's charge goes from +2 to 0. (+2/0) lies 1.72 eV above the valence-band top and 1.37 eV below the conduction-band bottom. It takes more than one electron at once (negative U), and there the charge +1 lies 0.44 eV higher. No negative state was found to be stable in the gap (though the crossing (0/−1) lies only 0.34 eV inside the conduction band).", "Counting from the valence-band top, the study from r²SCAN+rVV10's energies, in HSE06's gap of 2.4 eV, has (+2/0) at 1.03 eV. That puts (+2/0) 1.33 eV below HSE06's conduction-band bottom.", "At a charge of +2, one Mg atom nearby moves 1.3 Å away from the site, and then has 4 Se at 2.54 to 2.84 Å. At a charge of 0, one Mg atom nearby moves 1.3 Å away from the site, and then has 4 Se at 2.54 to 2.80 Å."]}, "run_times": {"this_property": ["Our DFT code, r²SCAN DFPT permittivity and Born charges with their ground state (4 atoms, 196 k-points, further k-points of its own for the field's response): 46 s on 4 vCPUs (AMD EPYC).", "Our DFT code, RPA@r²SCAN dielectric matrix at one q-point with its ground state (4 atoms, 9 k-points, 977 empty bands, 150 eV screening cutoff): 23 s on 16 vCPUs (Intel Xeon).", "Our DFT code, DD-RSH-CAM single point (4 atoms, 108 k-points): 15 s on 16 vCPUs (Intel Xeon).", "Our DFT code, r²SCAN single point, 2 runs (4 atoms): 7 s (108 k-points) and 9 s (450 k-points) on 4 vCPUs (AMD EPYC).", "Our DFT code, r²SCAN single point with band energies, 2 runs (4 atoms, 108 k-points): 6 s (bands at 3 k-points) and 8 s (bands at 69 k-points) on 4 vCPUs (AMD EPYC).", "Our DFT code, HSE06 single point (4 atoms, 108 k-points): 12 s on 16 vCPUs (Intel Xeon).", "Our DFT code, r²SCAN single point with band energies (4 atoms, 240 k-points, bands at 4 k-points): 10 s on 4 vCPUs (Intel Xeon).", "Our DFT code, r²SCAN DFPT Γ-point phonons, permittivity and Born charges with their ground state (4 atoms, 196 k-points, further k-points of its own for the field's response): 58 s on 4 vCPUs (Intel Xeon).", "pydefect, finite-size charge corrections, 19 runs: 2 to 4 s each on 4 vCPUs, summing to 48 s.", "Its runs, timed or not, include those on the perfect crystal, and the semilocal search for the defect's structures."]}}